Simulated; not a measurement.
{"formula": "La3AlTiS7", "space_group": "P6_3", "property": "vacancy", "of": {"defect": "Al vacancy", "charge": 0}, "method": {"name": "r²SCAN supercell, relaxed in a fixed cell", "program": "dft", "known_error": "In 25 pure metals the vacancy's energy was 0.3 eV from the measured one on average and up to 1.1 eV off, and five vacancies other than O's in compounds with a gap were 0.2 to 1.1 eV too low; no alloy or metallic compound was checked, and of magnetic compounds only two oxides, whose O vacancies were 0.3 and 0.9 eV too high."}, "notes": ["It is in a ferromagnetic supercell of 72 atoms that repeats every 10.1 Å.", "In the compound the chemical potential of Al is at most its element's, and wherever it is lower, the vacancy costs less by as much.", "Only the neutral defect was calculated, though in a crystal with a gap a charged one may cost less.", "The remaining notes are on the crystal's structure and ground state.", "r²SCAN can choose the wrong magnetic order, or give one to a crystal that really has none."], "caution": "Some of these results are doubtful; see the notes after them.", "structure": {"cell": {"a": 10.115, "c": 6.29}, "sites": [["La", "6c", 0.1485, 0.3773, 0], ["Al", "2b", "1/3", "2/3", 0.424], ["Ti", "2a", 0, 0, 0.324], ["S", "2b", "1/3", "2/3", 0.7794], ["S", "6c", 0.0921, 0.2276, 0.5766], ["S", "6c", 0.0994, 0.5765, 0.2812]], "relaxed_in": "r²SCAN", "starting_structure": "a calculated one from the Materials Project"}, "values": {"formation_energy_with_its_atom_put_in_its_element_eV": 2.97, "the_same_with_no_atom_moved_eV": 5.13, "element_as": "fcc Al (space group Fm-3m)", "change_of_net_moment_muB": -3.0}, "ground_state": {"method": "r²SCAN", "program": "dft", "energy_above_hull_meV_per_atom": 0, "magnetic_order": "ferromagnetic", "kind_of_order_is_decided_in_this_method": false}, "notes_on_the_results": {"notes": ["Those differ slightly, which adds to the error of any difference between the runs, and can by itself fail a check.", "Relaxing moves the nearest atoms: 4 S by 0.03 to 0.16 Å outwards.", "The crystal's gap in r²SCAN is 0.22 eV, and the vacancy leaves 2.0 empty states in it, about 0.1 eV above the valence band. Electrons or holes crowd the band of so small a cell, and an estimate of that, 0.03 eV, has been taken off the energy.", "A learned potential (PET-OMat) gave DFT its first guess, and found no other low minimum by pushing the atoms around this vacancy. From the undistorted crystal, DFT reached the same energy. Eight further starting structures for DFT had a new bond between two of the vacancy's anions, or one anion moved into the empty site. Those gave no clearly lower form. Also relaxed: the same site from a starting structure with bonded anions, 1.73 eV higher (its largest move is S's 0.79 Å and its shortest new contact is S–S at 2.10 Å); the same site from a starting structure with bonded anions, 1.76 eV higher (its largest move is S's 0.81 Å and its shortest new contact is S–S at 2.10 Å); the same site from a starting structure with an anion in the empty site, 2.25 eV higher (its largest move is S's 0.96 Å and its shortest new contact is S–S at 2.13 Å).", "The remaining notes are on the crystal's structure and ground state.", "The crystal's relaxation moved far from the starting structure.", "The magnetic order is undecided, since the lowest states are too close to rank with confidence.", "A distortion to a lower symmetry strains the crystal by up to 0.5% and shifts atoms by up to 0.05 Å, which is averaged out in the structure that is given.", "Calculated moments can open a gap as narrow as this crystal's in one that is really a metal, as r²SCAN's do in TaSe₂, though a real gap may also be wider."]}, "run_times": {"this_property": ["The learned potential PET-OMat, relaxations of a supercell with a vacancy (71 atoms, 1 defect position): 51 s on 16 vCPUs (Intel Xeon).", "r²SCAN relaxation in a fixed cell, 11 runs (8 k-points, spin-polarised): from 2.9 min (72 atoms, 7 steps) to 11 min (71 atoms, 18 steps) on 16 vCPUs (Intel Xeon), summing to 76 min.", "r²SCAN single point, 5 runs (71 atoms, spin-polarised): from 5.2 min (8 k-points) to 25 min (28 k-points) on 16 vCPUs (Intel Xeon), summing to 48 min.", "r²SCAN single point, 9 runs (spin-polarised): from 22 s (24 atoms, 24 k-points) to 3.0 min (71 atoms, 8 k-points) on 16 vCPUs, summing to 13 min.", "Together these used 37 vCPU-hours.", "Its runs, timed or not, include those on the perfect crystal, but not any shared ones behind its element's energy."]}}